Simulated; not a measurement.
{"formula": "FeTe2O5Br", "space_group": "P2_1/c", "property": "magnetic ground state among collinear orders", "method": {"name": "r²SCAN+U+rVV10 (U = 2.5 eV on Fe)", "program": "dft", "known_error": "On oxides and halides with a U in our tests, it told rightly whether a magnet has a net moment or is an antiferromagnet in 158 of 184, missed measured ordered moments by 0.3 μB on average, and gave an order to 10 of 11 that really have none. Its competing phases and elements may have used any of our builds. Put on one zero, their energies agreed within 0.13 meV per atom in nine of ten, but about one magnetic run in fifty ended in another state."}, "notes": ["The moments are spins alone, and a site's is that within a sphere whose radius is about 0.4 of its atom's shortest bond.", "A label such as Fe1 counts that element's sites, in the structure's order.", "The values with spin–orbit coupling rest on a further run, with no atom moved and the spins started along c. All the others leave it out.", "In our tests on oxides, the gap in r²SCAN with a U missed measured ones by 0.5 eV on average, and was about as often too wide as too narrow."], "caution": "Some of these results are doubtful; see the notes after them.", "values": {"magnetic_order": "antiferromagnetic", "kind_of_order_is_decided_in_this_method": true, "net_moment_μB_per_formula_unit": 0.0, "site_moments_μB": {"Fe1": [3.94, -3.94], "Fe2": [3.91, -3.91], "O1": [0.11, -0.11], "O2": [0.03, -0.03], "O4": [0.09, -0.09], "O6": [0.13, -0.13], "O7": [0.08, -0.08], "O9": [0.1, -0.1]}, "with_spin_orbit": {"sizes_of_spin_moments_μB": {"Fe": 3.93}}, "without_it_on_the_same_k_points": {"sizes_of_spin_moments_μB": {"Fe": 3.93}}, "list_of_orders": [{"order": "the ground state's order (spins opposed in all of the Fe1–Fe2 pairs at 3.14 Å, all at 3.32 Å, half at 4.73 Å and none of the Fe2–Fe2 pairs at 10.06 Å)", "energy_meV_per_magnetic_atom": -15.2}, {"order": "spins opposed in none of the Fe1–Fe2 pairs at 3.14 Å, all at 3.32 Å, half at 4.73 Å and all of the Fe2–Fe2 pairs at 10.06 Å", "energy_meV_per_magnetic_atom": -14.5}, {"order": "spins opposed in all of the Fe1–Fe2 pairs at 3.14 Å, all at 3.32 Å, all at 4.73 Å and all of the Fe2–Fe2 pairs at 10.06 Å", "energy_meV_per_magnetic_atom": -13.4}, {"order": "parallel spins", "energy_meV_per_magnetic_atom": 0}]}, "structure": {"cell": {"a": 13.394, "b": 6.596, "c": 14.221, "beta": 108.27}, "sites": [["Fe", "4e", 0.0631, 0.206, 0.1444], ["Fe", "4e", 0.1172, 0.002, 0.4751], ["Te", "4e", 0.109, 0.6909, 0.215], ["Te", "4e", 0.1972, 0.5176, 0.5207], ["Te", "4e", 0.2824, 0.2112, 0.3603], ["Te", "4e", 0.3618, 0.0341, 0.6411], ["Br", "4e", 0.3843, 0.6431, 0.7782], ["Br", "4e", 0.4328, 0.7192, 0.0414], ["O", "4e", 0.0139, 0.2483, 0.2559], ["O", "4e", 0.0375, 0.5126, 0.104], ["O", "4e", 0.0892, 0.7021, 0.4473], ["O", "4e", 0.0985, 0.5773, 0.6355], ["O", "4e", 0.1106, 0.2134, 0.0182], ["O", "4e", 0.188, 0.0155, 0.3775], ["O", "4e", 0.2126, 0.2292, 0.7249], ["O", "4e", 0.2107, 0.0522, 0.8922], ["O", "4e", 0.228, 0.5896, 0.0928], ["O", "4e", 0.3335, 0.2372, 0.546]], "relaxed_in": "r²SCAN+U+rVV10 (U = 2.5 eV on Fe)", "starting_structure": "a measured one from the Crystallography Open Database"}, "measured": ["The measured magnetic order is antiferromagnetic, amplitude-modulated and incommensurate along the 6.6 Å axis, at low temperature (quoted by Miller et al., arXiv:1301.5881, 2013).", "A real order can be non-collinear, or repeat over a longer distance than any of the few arrangements that are calculated."], "ground_state": {"method": "r²SCAN+U+rVV10", "program": "dft", "energy_above_hull_meV_per_atom": 2}, "notes_on_the_results": {"notes": ["By their coarse meshes of k-points, the list's energies can be several meV off.", "Spins are opposed in all of the Fe1–Fe2 pairs at 3.16 Å and in all at 3.33 Å.", "This is the lowest state found from 56 collinear starts. The list's distances and energies, per Fe, are from rougher runs with fewer k-points, on the structure relaxed from parallel spins. With the two compared states relaxed and with the full k-points, this state lies 16.4 meV per Fe below parallel spins. The list leaves out further states, from −13.2 up."]}}